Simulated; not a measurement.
{"formula": "MgCuGa", "space_group": "P-62m", "property": "electric field gradients and quadrupole couplings", "method": {"name": "r²SCAN", "program": "dft", "known_error": "In our tests on 74 crystals, 83 quadrupole couplings of various elements lay typically 10% from the measured ones, and within 25% four times in five, though small ones can be far off."}, "notes": ["The gradients are for atoms at rest. Vzz is the tensor's principal value of largest size. A coupling is the size of eQVzz/h, for the isotope's tabulated quadrupole moment Q (Stone, IAEA, INDC(NDS)-0833, 2021). A site's number counts its element's sites in the structure's order."], "caution": "Some of these results are doubtful; see the notes after them.", "values": {"sites": {"Mg": {"Vzz_1e21_V_per_m2": -0.33, "asymmetry": 0.66, "isotope": "25Mg", "quadrupole_coupling_size_MHz": 1.58, "highest_NQR_line_MHz": 0.441}, "Cu1": {"Vzz_1e21_V_per_m2": 2.02, "asymmetry": 0.0, "Vzz_axis": "along c", "isotope": "63Cu", "quadrupole_coupling_size_MHz": 10.7, "highest_NQR_line_MHz": 5.37}, "Cu2": {"Vzz_1e21_V_per_m2": 3.32, "asymmetry": 0.0, "Vzz_axis": "along c", "isotope": "63Cu", "quadrupole_coupling_size_MHz": 17.7, "highest_NQR_line_MHz": 8.84}, "Ga": {"Vzz_1e21_V_per_m2": 5.9, "asymmetry": 0.22, "isotope": "69Ga", "quadrupole_coupling_size_MHz": 24.4, "highest_NQR_line_MHz": 12.3}}}, "structure": {"cell": {"a": 7.204, "c": 3.084}, "sites": [["Mg", "3f", 0.378, 0, 0], ["Cu", "1a", 0, 0, 0], ["Cu", "2d", "1/3", "2/3", 0.5], ["Ga", "3g", 0.7123, 0, 0.5]], "relaxed_in": "r²SCAN", "starting_structure": "a calculated one from the Open Quantum Materials Database"}, "ground_state": {"method": "r²SCAN", "program": "dft", "energy_above_hull_meV_per_atom": 60, "magnetic_order": "none"}, "notes_on_the_results": {"notes": ["By Löwdin's projections, Cu1's d orbitals hold 9.73 electrons, and dxy + dx²−y² − (dxz + dyz)/2 − dz² is +0.02, with z along the axis of Vzz; Cu2's d orbitals hold 9.79 electrons, and dxy + dx²−y² − (dxz + dyz)/2 − dz² is −0.04, with z along the axis of Vzz. These counts move charge from anions to cations, so they compare only between sites with like neighbours, and to about 0.03 electron. A positive imbalance makes Vzz more positive, but uneven p orbitals, which aren't counted, often outweigh it.", "At Mg and Ga, a coarser mesh of k-points may change the gradient by up to a quarter, or by 0.04 × 10²¹ V/m² where it is small.", "The remaining notes are on the crystal's structure and ground state.", "The crystal lies 60 meV per atom above another structure of this formula, one from our own calculations in space group Cmcm."]}, "run_times": {"this_property": ["r²SCAN single point with electric field gradients (9 atoms, 3,744 k-points): 39 s on 16 vCPUs (Intel Xeon).", "r²SCAN single point with electric field gradients (9 atoms, 1,701 k-points): 76 s on 4 vCPUs (Intel Xeon).", "r²SCAN single point (9 atoms, 784 k-points): 58 s on 4 vCPUs (Intel Xeon).", "Together these used 19 vCPU-minutes."]}}